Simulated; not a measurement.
{"fragment": "SiH2CH3", "formula": "SiCH5", "covered_by": "Br*, 10 in the cell, or 7.4 a nm²", "face": "Mo₃Si(110)", "about": "Part of a network of reactions for the thermal atomic layer deposition of Mo3Si on itself. The slab was cut from the crystal at rev-vdW-DF2's lattice (a = 4.891 Å), and is 6.7 Å thick, with its lowest 44% of atoms held and Si outermost. In rev-vdW-DF2 it had the lowest surface energy of 15 endings of 5 low-index faces that aren't polar, each in its smallest cell, at chemical potentials midway between those of the film's equilibria with its two neighbouring solids. In rev-vdW-DF2's tests of this slab with Cl, CO and an adatom, a finer k-mesh than the energies' moved an energy of adsorption by up to 0.008 eV (0.5%), a wider cell (where the site was the same) by 0.005 eV (0.3%), and more held layers by 0.05 eV (3.1%), where the percentages are of those energies' mean size.", "method": "Plane-wave PAW DFT in our DFT code. rev-vdW-DF2 made the structures and vibrations, from starts that learned potentials proposed, and r²SCAN+rVV10, optB88-vdW and RPBE are single points on those structures. optB88-vdW is close kin to rev-vdW-DF2, so their agreement shows little. RPBE has no dispersion, so it binds large fragments too weakly, to the slab and to each other. A star marks what is adsorbed. Energies are electronic, with no zero-point energy unless they say so. PET-MAD ran with D3 dispersion. The slab is Mo48Si24, with its lowest 32 atoms held, in a cell of 1.35 nm² by 25 Å, with a dipole correction. Its k-mesh is 2×2 shifted for structures and 3×3 shifted for energies, which are extrapolated from a Gaussian smearing of 0.2 eV. Each energy had a search for lower electronic states. rev-vdW-DF2's also tested for a magnet, and the other methods have spin only where it found one. In a bond or a structure the slab's atoms are marked (s) and the layer's (l), and z is from the slab's highest atom under the layer alone. Atoms count as bonded within 1.22 times the sum of their covalent radii plus 0.1 Å, and hollows of different stacking aren't told apart. Wavenumbers are with the slab held still, so by the reduced mass the stretch of a bond to one of its atoms is too low, by up to about half where that atom is much the lighter. The layer is held still too, so the stretch of a heavy atom's bond to one of its light atoms can be several times too low. The layer's copies are spectators, and whatever the equation names is added to them. Every structure has that same count, which stay whole on the slab but are arranged anew, and its energy is taken against the layer alone, as its own search arranged it, which needn't be the lowest way. What is added can squeeze the spectators into the rest of a small cell, which can cost more than on a wide face at this coverage. Only a metal atom that is added, bare or in a complex, may bond to spectators, and not if one of its ligands is their like. Any other bond to one counts as another species, and so as another step. Whether such a layer would form, or last at a process's temperature, isn't tested here.", "the_layer_alone_in_rev-vdW-DF2": {"copies_by_their_bonds": {"Br to 1 Mo and 1 Si": 6, "Br to 1 Mo": 2, "Br to 1 Si": 2}}, "known_errors": ["Against 9 binding energies of H, O and small molecules on Ru, Rh and Ir, derived from measurements, the mean absolute error was 0.33 eV (29% of the mean size) in rev-vdW-DF2, 0.49 (43%) in r²SCAN+rVV10, 0.33 (29%) in optB88-vdW and 0.29 (25%) in RPBE. In rev-vdW-DF2, all of them were too strong. RPBE's error is mostly that of NH₃ and two alkanes, which it binds too weakly or not at all. In rev-vdW-DF2, 7 differences between them of over 0.2 eV (0.61 on average) were 25% off, and 100% had the right sign. So rev-vdW-DF2 missed our pass mark (0.2 eV and 25%, with differences under 50% off and 85% right in sign). Trends between faces are barely tested. No measured case had a halogen, a precursor or a large ligand, or was on Mo or a compound.", "That check is of clean faces. Among spectators only two values were checked, water's binding among O on Ru and CO's barrier to burning among O on Rh (with 0.44 of a layer, against the measured 0.5), and the mean absolute error was 0.18 eV (20% of the mean size) in rev-vdW-DF2, 0.33 (37%) in r²SCAN+rVV10, 0.18 (21%) in optB88-vdW and 0.27 (30%) in RPBE. These are too few for a pass.", "A lower arrangement may exist. A fragment that is no step's reactant has seldom had such a start.", "Of 161 random states and tops on covered faces, a search twice as long from another seed found one lower by over 0.1 eV for 29 (18%), by 1.12 eV at most, and only a higher one for 25. It found one for 1 of the 2 that had none.", "In 14 random cases with no spin in the narrower cells, VASP's r²SCAN+rVV10 gave the saddles' heights over their two ends within 0.008 eV of this program's on average (1.0% of their mean size), and 0.04 eV at worst."], "search": "The learned potential PET-MAD relaxed 64 starts, and then 32 changes to the lowest. Some were set aside, as it bonded to a spectator (16 starts); a spectator rose out of contact with the slab (13 starts); it broke up (2 starts). Another learned potential relaxed the lowest again. DFT relaxed 5 of the proposed structures.", "reaction": "CH4(g) + SiH4(g) → SiH2CH3* + 1.5 H2(g)", "its_energy_eV": {"covered": {"rev-vdW-DF2": 0.45, "r²SCAN+rVV10": 0.39, "optB88-vdW": 0.67, "RPBE": 1.46, "range": "1.07 eV, 144% of their mean size (0.28 eV without RPBE)", "signs": "agree"}, "clean": {"rev-vdW-DF2": -1.08, "r²SCAN+rVV10": -1.2, "optB88-vdW": -0.9, "RPBE": -0.41}}, "rise_from_the_clean_face_eV": {"rev-vdW-DF2": 1.52, "r²SCAN+rVV10": 1.58, "optB88-vdW": 1.56, "RPBE": 1.86, "range": "0.34 eV, 21% of their mean size (0.06 eV without RPBE)", "signs": "agree"}, "in_rev-vdW-DF2": {"bonded": "Si to 2 Mo and 2 Si; H to 1 Mo (×2)", "bonded_on_the_clean_face": "Si to 2 Mo and 2 Si; H to 1 Mo (×2)", "bonds_to_the_slab_Å": {"Si5–Mo(s)": [2.49, 2.5], "Si5–Si(s)": [2.6, 2.65], "H6–Mo(s)": [1.77], "H7–Mo(s)": [1.77]}, "own_bonds_Å": {"C1–H2": 1.1, "C1–H3": 1.1, "C1–H4": 1.1, "C1–Si5": 1.86, "Si5–H6": 1.74, "Si5–H7": 1.74}, "bader_charge_e": -0.06, "bader_charges_e": {"C1": -0.74, "H2": 0.05, "H3": 0.06, "H4": 0.06, "Si5": 1.42, "H6": -0.46, "H7": -0.45}, "work_function_eV": {"the_layer_alone": 5.41, "with_it": 5.15}, "wavenumbers_cm-1": "88 113 149 194 240 277 506 544 716 763 790 965 1056 1230 1385 1391 1692 1717 2954 3036 3053", "to_the_nearest_spectators_Å": ["H7–Br(l) 2.66", "H6–Br(l) 2.67", "Si5–Br(l) 3.18"], "structure_Å": "C1 0.00 0.00 3.10; H2 0.57 0.88 3.42; H3 0.48 -0.91 3.48; H4 -1.02 0.08 3.50; Si5 -0.05 -0.03 1.24; H6 -0.79 1.52 1.04; H7 0.62 -1.63 1.03; Mo(s) 0.29 -1.55 -0.70; Mo(s) -0.46 1.48 -0.70; Si(s) -2.13 -0.77 -0.22; Si(s) 1.97 0.70 -0.23; Br(l) 1.65 -3.74 2.29; Br(l) -1.81 3.65 2.29; Br(l) 3.09 -0.23 1.72"}, "run_times": ["a search for a fragment's layers with the learned potential PET-MAD (92 atoms): 2,892 s on 16 vCPUs (AMD EPYC).", "anneals by molecular dynamics, and relaxations with a learned potential, and not DFT (82 atoms): 86 s on one shared H100.", "relaxations with a learned potential, and not DFT, 2 runs (82 to 89 atoms): 1 to 2 s each on one shared H100.", "rev-vdW-DF2 relaxation of a slab in our DFT code, 10 runs (82 to 89 atoms): 75 to 211 s each on 16 vCPUs (AMD EPYC, Intel Xeon).", "rev-vdW-DF2 single point on a slab in our DFT code, with a search for lower electronic states, 5 runs (82 to 89 atoms): 21 to 977 s each on 16 vCPUs (AMD EPYC, Intel Xeon).", "a search for a fragment's poses with the learned potential PET-MAD (79 atoms): 223 s on 16 vCPUs (AMD EPYC).", "a search for a fragment's poses among spectators with the learned potential PET-MAD (89 atoms): 530 s on 16 vCPUs (Intel Xeon).", "r²SCAN+rVV10 single point on a slab in our DFT code, with a search for lower electronic states, 2 runs (82 to 89 atoms): 125 to 171 s each on 16 vCPUs (AMD EPYC).", "optB88-vdW single point on a slab in our DFT code, with a search for lower electronic states, 2 runs (82 to 89 atoms): 44 to 59 s each on 16 vCPUs (AMD EPYC).", "RPBE single point on a slab in our DFT code, with a search for lower electronic states, 2 runs (82 to 89 atoms): 47 to 86 s each on 16 vCPUs (AMD EPYC, Intel Xeon).", "rev-vdW-DF2 force constants of an adsorbate by finite differences in our DFT code, 2 runs (89 atoms): 243 to 353 s each on 16 vCPUs (AMD EPYC)."]}